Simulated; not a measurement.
{"title": "SiCl₃* + H* → SiCl₂* + HCl(g), at neighbouring atoms of two dimers in one row (Ge–SiCl₃ and Ge–H) on otherwise H-covered Si(001)-2×1", "sort": "elimination from an adsorbed fragment", "process": "epitaxy on Si from the vapour, or its doping, pretreatment or contamination", "equation": "SiCl₃* + H* → SiCl₂* + HCl(g)", "surface": "H-covered Si(001)-2×1: rows of dimers, eight to a cell. Each dangling bond bears H, except at the reacting site. The site is neighbouring atoms of two dimers in one row (Ge and Ge), of which the first bears SiCl₃ and the second H. In the equation, * marks a group on the surface.", "series": [{"series": "elimination from an adsorbed fragment, as the reaction changes (crystal: Si; face: (001)-2×1; cover of the other sites: H; site: neighbouring atoms of two dimers in one row; site's atoms: Ge and Ge)", "what_changes": "the reaction", "here": "SiCl₃* + H* → SiCl₂* + HCl(g), at neighbouring atoms of two dimers in one row (Ge–SiCl₃ and Ge–H)"}, {"series": "elimination from an adsorbed fragment, as the site's atoms change (reaction: SiCl₃* + H* → SiCl₂* + HCl(g); crystal: Si; face: (001)-2×1; cover of the other sites: H; site: neighbouring atoms of two dimers in one row)", "what_changes": "the site's atoms", "here": "at neighbouring atoms of two dimers in one row (Ge–SiCl₃ and Ge–H)"}, {"series": "elimination from an adsorbed fragment, as the site changes (reaction: SiCl₃* + H* → SiCl₂* + HCl(g); crystal: Si; face: (001)-2×1; cover of the other sites: H; site's atoms: Ge and Ge)", "what_changes": "the site", "here": "at neighbouring atoms of two dimers in one row (Ge–SiCl₃ and Ge–H)"}], "method": {"slab": "The slab has 7 atomic layers, and was built at the bulk's r²SCAN+rVV10 lattice constants. Its lowest two layers are held, as is the underside's ending of H. The top's reconstruction and cover were chosen, and weren't tested against others. For this record DFT relaxed all but the 64 held atoms of the slab's 163 (Ge₂Si₁₁₁H₄₇Cl₃), in a periodic cell of 15.37 by 15.37 Å at 90° (2.36 nm²) that is 25 Å high.", "dft": "Plane-wave PAW DFT in our DFT code, with a cutoff of 510 eV (around which the plane waves fade out), the single k-point (0.25, 0.25), Gaussian smearing of 0.02 eV and a dipole correction. Each gas is one molecule in a box, at the same cutoff. Structures were converged on r²SCAN+rVV10's own forces, to 0.03 eV/Å unless a doubt says otherwise, by our optimiser, in which a learned potential only chooses the next point. Each energy is then a single point with a search for lower electronic states, magnetic ones included. The values in HSE06-D3(BJ), rev-vdW-DF2 and RPBE are such single points on r²SCAN+rVV10's structures, and not those methods' own minima or saddles. RPBE has no dispersion term, so can put a state that dispersion binds, as it does a large adsorbed molecule, far too high.", "search": "Paths were searched with the potential PET-MAD (PET-MAD-S 1.6, learned from r²SCAN without spin), with D3(BJ) added. From 6 choices of reacting atoms it relaxed 97 poses with the bonds half made, tried to climb from 6 of them to saddles, and drove the bonds from 10 other starts, and found 13 paths, repeats included. The choices were of these sorts: the group's Cl leaves with the other site's H; the group's Cl leaves with the other site's H, and its Si atom bonds to that site. 3 of the lowest paths were then tried in DFT. The record gives one that runs downhill from the gas if there is one, and otherwise the lowest, preferring those without side reactions. Each saddle has a negative curvature in DFT, and was followed down on both sides. A lower path, or another reaction altogether, may exist.", "clusters": "A value “on a cluster” is the slab's in HSE06-D3(BJ), plus the named method's less HSE06-D3(BJ)'s on H11Cl3Ge2Si4, which is cut from each structure around the reacting atoms, with H on its 9 cut bonds. A gas is its own cluster. Those runs are our DFT code's, all-electron and scalar-relativistic, with the functionals in x2c-TZVPPall with added diffuse functions, and with no counterpoise correction. CCSD(T) is on restricted Hartree–Fock orbitals, with a frozen core and frozen natural orbitals, in x2c-TZVPPall, and MP2 adds the step to x2c-QZVPPall with diffuse functions, without extrapolating. Whatever the cluster leaves out, such as most of a molecule's binding by dispersion, stays the hybrid's. As a test of the cut, the change from r²SCAN+rVV10 to HSE06-D3(BJ) in the barrier differs by 0.04 eV between cluster and slab, or 1% of that value.", "zero_point_terms": "They are harmonic, from the vibrations of 11 atoms at and around the reacting bonds, with all the others held. Each is for r²SCAN+rVV10's own states, and needn't suit a method whose value is between others."}, "known_errors": ["This sort of step hasn't been checked against measurements. Where 17 of our saddles' energies from the gas were set against experiments, mostly for small molecules on silicon and metals, r²SCAN+rVV10 was off by 0.38 eV on average (70% of their mean size), and too low in 16. On the same structures the error was 0.30 eV (55%) in rev-vdW-DF2, 0.28 eV (51%) in RPBE.", "In 94 random steps of this kind, a second search with two to four times the tries found a path more than 0.1 eV lower, or one with no barrier, in 6, where barriers averaged 1.0 eV. Six slower ones hadn't ended, and neither search can find a mechanism that wasn't among its routes.", "On our structures, mostly of non-metals, VASP's single points repeated 133 of r²SCAN+rVV10's barriers to 0.008 eV on average (1% of their mean size), and 159 reaction energies to 0.012 eV (1%). A finer k-mesh moved such values by under 0.01 eV on average (under 1%), and by 0.17 eV at most.", "Energies are electronic ones, extrapolated to no smearing, with no zero-point, thermal or entropy terms and no spin–orbit coupling. They hold for this slab and coverage, and the slab's size wasn't varied for this case."], "reacting_bonds": {"site_and_mechanism": "the group's Cl leaves with the other site's H, and its Si atom bonds to that site", "bonds_to_form": ["Cl162–H159", "Si160–Ge15"], "bonds_to_break": ["Si160–Cl162", "Ge15–H159"]}, "outcome": "One saddle was found on the path.", "values": [{"quantity": "barrier", "definition": "The energy of the saddle less that of the surface before the step.", "eV": {"r²SCAN+rVV10": 2.87, "CCSD(T) on a cluster": 3.26, "HSE06-D3(BJ)": 2.94, "rev-vdW-DF2": 2.54, "RPBE": 2.49, "ωB97M-V on a cluster": 3.29}, "agreement": "The slab's 3 methods with dispersion span 0.40 eV, or 14% of r²SCAN+rVV10's value.", "zero_point_term_to_add_eV": {"r²SCAN+rVV10": -0.12}}, {"quantity": "reverse barrier", "definition": "The energy of the saddle less that of the path's end.", "eV": {"r²SCAN+rVV10": 1.18, "CCSD(T) on a cluster": 1.5, "HSE06-D3(BJ)": 1.3, "rev-vdW-DF2": 1.04, "RPBE": 1.0, "ωB97M-V on a cluster": 1.47}, "agreement": "The slab's 3 methods with dispersion span 0.26 eV, or 22% of r²SCAN+rVV10's value.", "zero_point_term_to_add_eV": {"r²SCAN+rVV10": -0.08}}, {"quantity": "reaction energy", "definition": "The energy of the products apart less that of the surface before the step. It's negative where the step releases energy. The surface after was relaxed from this path's end, and may not be in its lowest form.", "eV": {"r²SCAN+rVV10": 1.9, "CCSD(T) on a cluster": 1.96, "HSE06-D3(BJ)": 1.89, "rev-vdW-DF2": 1.69, "RPBE": 1.31, "ωB97M-V on a cluster": 2.03}, "agreement": "The slab's 3 methods with dispersion agree on the sign, and span 0.21 eV, or 11% of r²SCAN+rVV10's value. RPBE, without dispersion, has the same sign as r²SCAN+rVV10.", "zero_point_term_to_add_eV": {"r²SCAN+rVV10": -0.06}}, {"quantity": "reaction energy before anything leaves", "definition": "The energy of the path's end less that of the surface before the step.", "eV": {"r²SCAN+rVV10": 1.7, "CCSD(T) on a cluster": 1.76, "HSE06-D3(BJ)": 1.65, "rev-vdW-DF2": 1.5, "RPBE": 1.49, "ωB97M-V on a cluster": 1.83}, "agreement": "The slab's 3 methods with dispersion agree on the sign, and span 0.20 eV, or 12% of r²SCAN+rVV10's value. RPBE, without dispersion, has the same sign as r²SCAN+rVV10.", "zero_point_term_to_add_eV": {"r²SCAN+rVV10": -0.04}}, {"quantity": "desorption energy of what leaves", "definition": "The energy of the products apart less that of the path's end. It includes the surface's relaxation afterwards, and no barrier to it was searched for.", "eV": {"r²SCAN+rVV10": 0.2, "CCSD(T) on a cluster": 0.2, "HSE06-D3(BJ)": 0.24, "rev-vdW-DF2": 0.19, "RPBE": -0.18, "ωB97M-V on a cluster": 0.21}, "agreement": "The slab's 3 methods with dispersion agree on the sign, and span 0.05 eV, or 25% of r²SCAN+rVV10's value. RPBE, without dispersion, has the opposite sign to r²SCAN+rVV10.", "zero_point_term_to_add_eV": {"r²SCAN+rVV10": -0.02}}], "rate_constants": {"about": "log₁₀ of rates in s⁻¹ over one saddle at one site, by harmonic transition-state theory. Each takes its method's energies, and r²SCAN+rVV10's quantum vibrations of the atoms that the zero-point terms cover, with those under 50 cm⁻¹ raised to that. The spread is that of the methods with dispersion. It isn't the whole error, since tunnelling, other paths, anharmonic motion and the other atoms' entropy are left out. None is given where a barrier is too low for the theory, or from a molecule that the method binds by under 3kT. They haven't been checked against measurements, and aren't rates of growth or etching.", "tables": [{"of": "From the surface before the step over the saddle.", "rates": [{"celsius": 400, "log10_per_second": {"r²SCAN+rVV10": -7.1, "CCSD(T) on a cluster": -10.0, "HSE06-D3(BJ)": -7.7, "rev-vdW-DF2": -4.6, "RPBE": -4.3, "ωB97M-V on a cluster": -10.3}, "spread_in_decades": 5.7}, {"celsius": 600, "log10_per_second": {"r²SCAN+rVV10": -2.3, "CCSD(T) on a cluster": -4.5, "HSE06-D3(BJ)": -2.7, "rev-vdW-DF2": -0.4, "RPBE": -0.1, "ωB97M-V on a cluster": -4.7}, "spread_in_decades": 4.3}, {"celsius": 800, "log10_per_second": {"r²SCAN+rVV10": 0.7, "CCSD(T) on a cluster": -1.1, "HSE06-D3(BJ)": 0.4, "rev-vdW-DF2": 2.3, "RPBE": 2.5, "ωB97M-V on a cluster": -1.2}, "spread_in_decades": 3.5}, {"celsius": 1000, "log10_per_second": {"r²SCAN+rVV10": 2.8, "CCSD(T) on a cluster": 1.3, "HSE06-D3(BJ)": 2.5, "rev-vdW-DF2": 4.1, "RPBE": 4.3, "ωB97M-V on a cluster": 1.2}, "spread_in_decades": 2.9}]}, {"of": "Backwards from the path's end over the saddle. The molecule can desorb instead, so this doesn't rank gases by how readily they react.", "rates": [{"celsius": 400, "log10_per_second": {"r²SCAN+rVV10": 3.3, "CCSD(T) on a cluster": 0.9, "HSE06-D3(BJ)": 2.4, "rev-vdW-DF2": null, "RPBE": null, "ωB97M-V on a cluster": 1.2}}]}]}, "notes": ["HSE06-D3(BJ)'s values, and those on a cluster that build on them, are less sure, since the program warned of the saddle (dispersion reference change)."], "states": {"about": "All of these are r²SCAN+rVV10's, unless a key names another method. An atom's number is its place in the cell, and a bonded neighbour is any atom within about 1.3 times the sum of the covalent radii, which at a saddle can be a mere contact. Energies count from the surface before the step, with any arriving gas far away. An imaginary wavenumber is from DFT's curvature along a direction that the optimiser's model gave, so its size is a lower limit. Stiff vibrations are the harmonic ones above 1300 cm⁻¹, of the atoms around the reacting bonds alone. Bader's charges are left out where their basins were doubtful, and on a slab with covalent bonds between like atoms, where their signs can mislead. Löwdin's are on another scale, and are too positive by the electrons that their orbitals miss, as their mean shows. A slab's gap and edges are those of the whole thin slab at its k-points, surface states and underside included, so they aren't the material's own. Those points omit Γ, so they can overstate even the slab's gap, and serve only to compare states. Where a molecule has no bound empty level, its LUMO is a state of its box. The dipole is the whole cell's, and is positive where its positive end is on top.", "in_order": [{"state": "the surface before the step", "is": "a minimum", "energy_eV": 0.0, "lengths_Å": {"Cl162–H159": 4.54, "Si160–Ge15": 4.54, "Si160–Cl162": 2.05, "Ge15–H159": 1.53}, "stiff_vibrations_per_cm": [2091, 2161], "bonded_neighbours_Å": {"Ge15": "H159 1.53, Si31 2.39, Si27 2.39, Si16 2.44", "H159": "Ge15 1.53", "Si160": "Cl162 2.05, Cl161 2.05, Cl163 2.05, Ge11 2.37", "Cl162": "Si160 2.05"}, "loewdin_charges_e": {"Ge15": 0.03, "H159": -0.01, "Si160": 0.94, "Cl162": -0.21, "mean of all atoms": 0.04}, "gap_eV": {"r²SCAN+rVV10": 1.99, "HSE06-D3(BJ)": 2.44}, "band_edges_from_the_vacuum_eV": {"r²SCAN+rVV10": {"highest_filled": -5.52, "lowest_empty": -3.53}, "HSE06-D3(BJ)": {"highest_filled": -5.78, "lowest_empty": -3.33}}, "dipole_e_Å": 0.02}, {"state": "the path's start", "is": "a minimum", "energy_eV": 0.01, "lengths_Å": {"Cl162–H159": 3.42, "Si160–Ge15": 4.24, "Si160–Cl162": 2.05, "Ge15–H159": 1.53}}, {"state": "the saddle", "is": "a saddle", "energy_eV": 2.87, "lengths_Å": {"Cl162–H159": 1.43, "Si160–Ge15": 3.11, "Si160–Cl162": 2.66, "Ge15–H159": 2.02}, "angles_deg": {"Si160–Cl162–H159": 65, "Ge15–H159–Cl162": 167, "Cl162–Si160–Ge15": 72, "H159–Ge15–Si160": 51}, "imaginary_wavenumber_per_cm": 401, "stiff_vibrations_per_cm": [2151], "bonded_neighbours_Å": {"Ge15": "Si27 2.38, Si31 2.46, Si16 2.46", "H159": "Cl162 1.43", "Si160": "Cl163 2.05, Cl161 2.07, Cl162 2.66, Ge11 2.46", "Cl162": "H159 1.43, Si160 2.66"}, "loewdin_charges_e": {"Ge15": -0.21, "H159": 0.18, "Si160": 0.79, "Cl162": -0.17, "mean of all atoms": 0.04}, "gap_eV": {"r²SCAN+rVV10": 1.12, "HSE06-D3(BJ)": 1.54}, "dipole_e_Å": -0.02}, {"state": "the path's end", "is": "a minimum", "energy_eV": 1.7, "lengths_Å": {"Cl162–H159": 1.29, "Si160–Ge15": 2.46, "Si160–Cl162": 4.36, "Ge15–H159": 2.78}, "stiff_vibrations_per_cm": [2164, 2794], "bonded_neighbours_Å": {"Ge15": "Si27 2.40, Si16 2.45, Si31 2.46, Si160 2.46", "H159": "Cl162 1.29", "Si160": "Cl161 2.06, Cl163 2.06, Ge11 2.44, Ge15 2.46", "Cl162": "H159 1.29"}, "loewdin_charges_e": {"Ge15": -0.17, "H159": 0.24, "Si160": 0.72, "Cl162": -0.18, "mean of all atoms": 0.04}, "gap_eV": {"r²SCAN+rVV10": 1.87, "HSE06-D3(BJ)": 2.33}, "dipole_e_Å": -0.07}, {"state": "the surface after the step", "is": "a minimum", "lengths_Å": {"Si160–Ge15": 2.45}, "stiff_vibrations_per_cm": [2163], "bonded_neighbours_Å": {"Ge15": "Si27 2.39, Si31 2.45, Si16 2.45, Si160 2.45", "Si160": "Cl161 2.06, Cl163 2.06, Ge11 2.45, Ge15 2.45"}, "loewdin_charges_e": {"Ge15": -0.13, "Si160": 0.73, "mean of all atoms": 0.04}, "gap_eV": {"r²SCAN+rVV10": 1.92, "HSE06-D3(BJ)": 2.38}, "band_edges_from_the_vacuum_eV": {"r²SCAN+rVV10": {"highest_filled": -5.52, "lowest_empty": -3.6}, "HSE06-D3(BJ)": {"highest_filled": -5.78, "lowest_empty": -3.41}}, "dipole_e_Å": 0.01}, {"state": "the leaving gas", "is": "a molecule of HCl", "lengths_Å": {"Cl162–H159": 1.28}, "stiff_vibrations_per_cm": [2971], "bonded_neighbours_Å": {"H159": "Cl162 1.28", "Cl162": "H159 1.28"}, "loewdin_charges_e": {"H159": 0.28, "Cl162": -0.19, "mean of all atoms": 0.05}, "homo_lumo_gap_eV": {"r²SCAN+rVV10": 7.77, "HSE06-D3(BJ)": 8.29}}]}, "structures": {"about": "Positions in Å of the reacting groups and the atoms that hold them, with the vacuum along +z. The slab is periodic in its plane, so two bonded atoms may be printed a cell apart. The minima and saddles are r²SCAN+rVV10's.", "the path's start": "Ge11 8.42 7.69 15.00; Ge15 8.41 11.56 15.03; Si16 10.85 11.54 15.00; Si27 7.80 9.63 13.75; Si31 7.80 13.48 13.76; H159 7.86 11.57 16.46; Si160 7.61 8.00 17.20; Cl161 7.11 6.26 18.16; Cl162 9.03 8.96 18.33; Cl163 5.95 9.20 17.19", "the saddle": "Ge11 8.45 7.82 14.92; Ge15 8.40 11.40 15.12; Si16 10.85 11.50 14.97; Si27 7.83 9.68 13.59; Si31 7.79 13.41 13.85; H159 8.31 11.34 17.14; Si160 7.77 8.98 16.98; Cl161 8.20 7.71 18.55; Cl162 8.43 11.04 18.53; Cl163 5.76 9.38 17.07", "the path's end": "Ge11 8.43 7.84 15.01; Ge15 8.43 11.37 15.02; Si16 10.88 11.49 14.97; Si27 7.85 9.61 13.50; Si31 7.77 13.44 13.88; H159 6.67 12.55 16.82; Si160 7.86 9.59 16.63; Cl161 8.89 9.61 18.41; Cl162 5.85 13.39 17.35; Cl163 5.85 9.59 17.07"}, "run_times": ["relaxations with the learned potential PET-MAD and D3(BJ) (163 atoms): 43 s on 8 vCPUs (AMD EPYC).", "search for the step's paths with the learned potential PET-MAD and D3(BJ) (163 atoms): 1,243 s on 16 vCPUs (AMD EPYC).", "r²SCAN+rVV10 relaxation in our DFT code, with the learned potential PET-MAD choosing the steps, 2 runs (161 to 163 atoms): 94 to 103 s each on 16 vCPUs (AMD EPYC, Intel Xeon).", "r²SCAN+rVV10 single point in our DFT code, with a search for lower electronic states, 6 runs (161 to 163 atoms): 121 to 402 s each on 16 vCPUs (AMD EPYC, Intel Xeon).", "r²SCAN+rVV10 search for saddles and their ends in our DFT code, with the learned potential PET-MAD choosing the steps (163 atoms): 17,666 s on 16 vCPUs (AMD EPYC).", "r²SCAN+rVV10 relaxation of a molecule in our DFT code, with the learned potential PET-MAD choosing the steps (2 atoms): 21 s on 8 vCPUs (AMD EPYC).", "r²SCAN+rVV10 single point of a molecule in our DFT code, with a search for lower electronic states (2 atoms): 19 s on 8 vCPUs (AMD EPYC).", "rev-vdW-DF2 single point of a molecule in our DFT code, with a search for lower electronic states (2 atoms): 17 s on 8 vCPUs (AMD EPYC).", "RPBE single point of a molecule in our DFT code, with a search for lower electronic states (2 atoms): 10 s on 8 vCPUs (AMD EPYC).", "HSE06-D3(BJ) single point of a molecule in our DFT code, with a search for lower electronic states (2 atoms): 16 s on 8 vCPUs (AMD EPYC).", "rev-vdW-DF2 single point in our DFT code, with a search for lower electronic states (163 atoms): 106 s on 16 vCPUs (AMD EPYC).", "RPBE single point in our DFT code, with a search for lower electronic states (163 atoms): 82 s on 16 vCPUs (AMD EPYC).", "HSE06-D3(BJ) single point in our DFT code, with a search for lower electronic states (163 atoms): 20 s on one H200.", "rev-vdW-DF2 single points on 3 structures in our DFT code, with a search for lower electronic states (163 atoms): 247 s on 16 vCPUs (AMD EPYC).", "RPBE single points on 3 structures in our DFT code, with a search for lower electronic states (163 atoms): 385 s on 16 vCPUs (Intel Xeon).", "HSE06-D3(BJ) single points on 3 structures in our DFT code, with a search for lower electronic states (163 atoms): 61 s on one H200.", "r²SCAN+rVV10 force constants by finite differences in our DFT code, 4 runs (161 to 163 atoms): 868 to 1,372 s each on 16 vCPUs (AMD EPYC).", "r²SCAN+rVV10 force constants by finite differences in our DFT code (2 atoms): 32 s on 8 vCPUs (AMD EPYC).", "single points of a molecule or a capped cluster in HSE06-D3(BJ), ωB97M-V, r²SCAN+rVV10, in a triple-zeta basis, in our DFT code, 5 runs (2 to 20 atoms): 4 to 44 s each on 8 vCPUs (AMD EPYC).", "CCSD(T) of a molecule or a capped cluster in a triple-zeta basis, with MP2 in a quadruple-zeta one, in our DFT code, 4 runs (18 to 20 atoms): 68 to 263 s each on 32 vCPUs (AMD EPYC, Intel Xeon).", "CCSD(T) of a molecule or a capped cluster in a triple-zeta basis, with MP2 in a quadruple-zeta one, in our DFT code (2 atoms): 7 s on 8 vCPUs (AMD EPYC)."]}